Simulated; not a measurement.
{"formula": "La2Ag5Ga3", "space_group": "Ibam", "property": "relaxed structure and formation energy", "method": {"name": "r²SCAN", "program": "dft", "known_error": "On alloys and other crystals with few anions or none in our tests, it missed measured formation enthalpies by 0.05 eV per atom and volumes by 1.5% on average. Its competing phases and elements may have used any of our builds. Put on one zero, their energies agreed within 0.13 meV per atom in nine of ten, but about one magnetic run in fifty ended in another state."}, "notes": ["The hull is built from a list of measured and predicted phases of these elements, in the same method. Most of those were relaxed by a learned potential and then loosely by DFT, which in a few left the potential's cell as it was.", "In our tests the cohesive energies of 22 transition metals missed by 0.4 eV per atom on average, and a compound carries its elements' errors in proportion.", "The states at the Fermi level are averaged over about 0.1 eV.", "A label such as Ag1 counts that element's sites, in the structure's order.", "The formation energy is relative to double hcp La, fcc Ag and α-Ga.", "Our list of phases has no other structure of this formula, so none was compared."], "values": {"formation_energy_eV_per_atom": -0.344, "energy_above_hull_meV_per_atom": 84, "cohesive_energy_eV_per_atom": 3.42, "band_gap_eV": 0.0, "states_at_fermi_level_per_eV_per_atom": 0.61, "unenhanced_sommerfeld_coefficient_mJ_per_K2_per_mol_of_atoms": 1.45, "density_g_per_cm3": 7.92, "volume_Å3_per_atom": 21.52, "magnetic_order": "none", "dimensions_of_bonding": 3, "is_polar": false, "nearest_neighbours_Å": {"Ag–Ga": 2.55, "La–Ag": 3.24}, "neighbours": {"La": "10 Ag at 3.24 to 3.58 Å and 6 Ga (1 at 3.37, 3 at 3.38 and 2 at 3.59 Å)", "Ag1": "4 Ga at 2.64 Å, 4 Ag (2 at 3.10 and 2 at 3.13 Å) and 4 La at 3.51 Å [distorted cuboctahedron]", "Ag2": "3 Ga (2 at 2.62 and 1 at 3.11 Å), 5 Ag (2 at 2.78, 1 at 3.10 and 2 at 3.13 Å) and 4 La (2 at 3.48 and 2 at 3.58 Å) [distorted cuboctahedron]", "Ag3": "3 Ga (1 at 2.55 and 2 at 2.62 Å), 2 Ag at 2.78 Å and 4 La (1 at 3.24, 2 at 3.38 and 1 at 3.43 Å)", "Ga1": "6 Ag (4 at 2.62 and 2 at 3.11 Å), 2 Ga at 3.13 Å and 4 La at 3.59 Å [distorted cuboctahedron]", "Ga2": "5 Ag (1 at 2.55, 2 at 2.62 and 2 at 2.64 Å) and 4 La (1 at 3.37 and 3 at 3.38 Å)"}, "lowest_mixture_of_other_formulas": [{"formula": "LaGa2", "space_group": "P6/mmm", "share_of_atoms": 0.45, "formation_energy_eV_per_atom": -0.819, "structure_is_from": "the Materials Project"}, {"formula": "Ag", "share_of_atoms": 0.318}, {"formula": "La14Ag51", "space_group": "P-6", "share_of_atoms": 0.232, "formation_energy_eV_per_atom": -0.253, "structure_is_from": "the Materials Project"}], "energy_above_that_mixture_meV_per_atom": 84}, "structure": {"cell": {"a": 11.081, "b": 12.413, "c": 6.259}, "sites": [["La", "8j", 0.245, 0.1265, 0], ["Ag", "4a", 0, 0, 0.25], ["Ag", "8g", 0, 0.2494, 0.25], ["Ag", "8j", 0.1399, 0.3862, 0], ["Ga", "4b", 0.5, 0, 0.25], ["Ga", "8j", 0.1306, 0.8741, 0]], "relaxed_in": "r²SCAN", "before_relaxation": {"source": "a calculated one from the Alexandria database", "space_group": "Ibam", "cell": {"a": 11.251, "b": 12.456, "c": 6.268}, "sites": [["La", "8j", 0.2391, 0.1289, 0], ["Ag", "4a", 0, 0, 0.25], ["Ag", "8g", 0, 0.2552, 0.25], ["Ag", "8j", 0.1457, 0.3894, 0], ["Ga", "4b", 0.5, 0, 0.25], ["Ga", "8j", 0.1272, 0.872, 0]]}}, "notes_on_the_results": {"notes": ["DFT reaches this structure both by itself and after a learned potential has taken the relaxation's first steps. No distortion of lower symmetry was looked for, except any that an order of spins or orbitals brings, so the crystal may be unstable against one.", "No lower state came from starting with parallel or opposed spins."]}, "run_times": {"relaxation_and_ground_state": ["The learned potential PET-MAD, first guess at the structure, which DFT may not use (20 atoms): 13 s on 4 vCPUs (Intel Xeon).", "r²SCAN single point, 3 runs (20 atoms): from 31 s (96 k-points, light settings) to 45 s (24 k-points, spin-polarised) on 4 vCPUs (Intel Xeon), summing to 2.0 min.", "r²SCAN single point, 9 runs: from 9 s (20 atoms, 96 k-points, spin-polarised, light settings) to 98 s (40 atoms, 48 k-points, spin-polarised, light settings) on 16 vCPUs, summing to 5.6 min.", "r²SCAN relaxation, 2 runs (20 atoms): 16 s (45 k-points, 4 steps) and 2.2 min (96 k-points, 7 steps) on 16 vCPUs (Intel Xeon).", "r²SCAN single point with band energies (20 atoms, 144 k-points, bands at 117 k-points): 18 s on 16 vCPUs (AMD EPYC).", "Together these used 2.4 vCPU-hours."]}}